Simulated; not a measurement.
{"formula": "AuGe2S2", "space_group": "C2/m", "property": "plasma frequency and Fermi velocity", "method": {"name": "r²SCAN+rVV10", "program": "The DFT code and BoltzTraP2 26.3.1", "known_error": "In our tests on 28 metals, its plasma frequencies missed the measured ones by 13% in the median and were mostly too high, most of all in the magnets Fe and FeSn, at 1.7 and 2.6 times the measured."}, "notes": ["BoltzTraP2 interpolated the bands from 842 irreducible k-points. The sums over the Fermi surface are at 300 K, without spin–orbit coupling. The plasma frequency is Drude's, unscreened. All electrons are taken to have one mean free path λ, which isn't calculated. Correlations that make electrons heavier are left out."], "structure": {"cell": {"a": 21.173, "b": 3.397, "c": 5.98, "beta": 102.07}, "sites": [["Au", "4i", 0.2251, 0, 0.3044], ["Ge", "4i", 0.1172, 0, 0.4096], ["Ge", "4i", 0.3133, 0, 0.0701], ["S", "4i", 0.1097, 0, 0.7981], ["S", "4i", 0.4491, 0, 0.7237]], "relaxed_in": "r²SCAN+rVV10", "starting_structure": "a calculated one from the Alexandria database"}, "values": {"plasma_frequency_eV": 2.33, "rms_fermi_velocity_1e5_m_per_s": 3.8, "resistivity_times_mean_free_path_1e-16_ohm_m2": 42.9, "lowest_plasma_frequency_eV": 0.83, "highest_plasma_frequency_eV": 3.33, "resistivity_times_mean_free_path_along_best_axis_1e-16_ohm_m2": 23.1, "resistivity_times_mean_free_path_along_worst_axis_1e-16_ohm_m2": 161}, "ground_state": {"method": "r²SCAN+rVV10", "program": "dft", "energy_above_hull_meV_per_atom": 54, "magnetic_order": "none"}, "notes_on_the_results": {"notes": ["The plasma frequency is 3.33 eV along b, 2.13 along c and 0.83 normal to the bc plane, with a root mean square of 2.33. On their own k-mesh, these sums have 0.30 states per eV and atom at the Fermi level.", "The resistivity times λ is 23.1 × 10⁻¹⁶ Ω m² along b, 49.0 at 2° from c and 161 at 2° from the normal to the bc plane, with a harmonic mean of 42.9."]}, "run_times": {"this_property": ["r²SCAN+rVV10 single point with band energies, 5 runs (10 atoms, 225 k-points): from 10 s (bands at 112 k-points) to 29 s (bands at 842 k-points) on 16 vCPUs (AMD EPYC), summing to 93 s.", "BoltzTraP2, band interpolation and Boltzmann transport, 3 runs (10 atoms, 3 bands): from 2 s (112 irreducible k-points) to 4 s (842 irreducible k-points) on 4 vCPUs (Intel Xeon), summing to 9 s.", "Together these used 25 vCPU-minutes."]}}